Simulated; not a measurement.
{"formula": "PbPd2O4", "space_group": "I4_1/a", "property": "plasma frequency and Fermi velocity", "method": {"name": "r²SCAN", "program": "The DFT code and BoltzTraP2 26.3.1", "known_error": "In our tests on 28 metals, its plasma frequencies missed the measured ones by 13% in the median and were mostly too high, most of all in the magnets Fe and FeSn, at 1.7 and 2.6 times the measured."}, "notes": ["BoltzTraP2 interpolated the bands from 476 irreducible k-points. The sums over the Fermi surface are at 300 K, without spin–orbit coupling. The plasma frequency is Drude's, unscreened. All electrons are taken to have one mean free path λ, which isn't calculated. Correlations that make electrons heavier are left out."], "caution": "The crystal's structure or ground state is in some doubt; see the notes after the results.", "structure": {"origin_choice": 2, "cell": {"a": 5.83, "c": 10.066}, "sites": [["Pb", "4a", 0, 0.25, 0.125], ["Pd", "8d", 0, 0, 0.5], ["O", "16f", 0.1612, 0.0532, 0.3265]], "relaxed_in": "r²SCAN", "starting_structure": "a calculated one from the Materials Project"}, "values": {"plasma_frequency_eV": 2.31, "rms_fermi_velocity_1e5_m_per_s": 2.25, "resistivity_times_mean_free_path_1e-16_ohm_m2": 22.7, "lowest_plasma_frequency_eV": 1.64, "highest_plasma_frequency_eV": 2.58, "resistivity_times_mean_free_path_along_best_axis_1e-16_ohm_m2": 18.0, "resistivity_times_mean_free_path_along_worst_axis_1e-16_ohm_m2": 47.5}, "ground_state": {"method": "r²SCAN", "program": "dft", "energy_above_hull_meV_per_atom": 1, "magnetic_order": "none"}, "notes_on_the_results": {"notes": ["The plasma frequency is 2.58 eV in the ab plane and 1.64 along c, with a root mean square of 2.31. On their own k-mesh, these sums have 0.49 states per eV and atom at the Fermi level.", "The resistivity times λ is 18.0 × 10⁻¹⁶ Ω m² in the ab plane and 47.5 along c, with a harmonic mean of 22.7.", "The remaining notes are on the crystal's structure and ground state.", "Learned potentials relaxed some other structures of this formula and put them higher, and DFT didn't calculate them, so one may still be lower."]}, "run_times": {"this_property": ["r²SCAN single point with band energies, 5 runs (14 atoms, 245 k-points): from 9 s (bands at 67 k-points) to 21 s (bands at 476 k-points) on 16 vCPUs (AMD EPYC), summing to 75 s.", "BoltzTraP2, band interpolation and Boltzmann transport, 3 runs (14 atoms, 4 bands): from 2 s (67 irreducible k-points) to 3 s (476 irreducible k-points) on 4 vCPUs (AMD EPYC), summing to 8 s.", "Together these used 21 vCPU-minutes."]}}